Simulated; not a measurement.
{"formula": "RbMgPO4", "space_group": "Pnma", "property": "electric field gradients and quadrupole couplings", "method": {"name": "r²SCAN", "program": "dft", "known_error": "In our tests on 74 crystals, 83 quadrupole couplings of various elements lay typically 10% from the measured ones, and within 25% four times in five, though small ones can be far off."}, "notes": ["The gradients are for atoms at rest. Vzz is the tensor's principal value of largest size. A coupling is the size of eQVzz/h, for the isotope's tabulated quadrupole moment Q (Stone, IAEA, INDC(NDS)-0833, 2021). A site's number counts its element's sites in the structure's order.", "The remaining notes are on the crystal's structure and ground state.", "A real form can lie above another if it is made at high pressure or temperature. DFT can also misrank two forms, as r²SCAN puts rutile above anatase, and hcp Co above bcc.", "The gap in r²SCAN is typically 20 to 30% too narrow, by our tests."], "caution": "Some of these results are doubtful; see the notes after them.", "values": {"sites": {"Rb": {"Vzz_1e21_V_per_m2": 2.35, "asymmetry": 0.91, "isotope": "87Rb", "quadrupole_coupling_size_MHz": 7.6, "highest_NQR_line_MHz": 4.29}, "Mg": {"Vzz_1e21_V_per_m2": -0.57, "asymmetry": 0.74, "Vzz_axis": "at 50° to its shortest bond (to O)", "isotope": "25Mg", "quadrupole_coupling_size_MHz": 2.73, "highest_NQR_line_MHz": 0.755}, "P": {"Vzz_1e21_V_per_m2": -0.29, "asymmetry": 0.79}, "O1": {"Vzz_1e21_V_per_m2": 8.87, "asymmetry": 0.02, "isotope": "17O", "quadrupole_coupling_size_MHz": 5.49, "highest_NQR_line_MHz": 1.65}, "O2": {"Vzz_1e21_V_per_m2": 8.71, "asymmetry": 0.07, "isotope": "17O", "quadrupole_coupling_size_MHz": 5.39, "highest_NQR_line_MHz": 1.62}, "O3": {"Vzz_1e21_V_per_m2": 8.49, "asymmetry": 0.04, "isotope": "17O", "quadrupole_coupling_size_MHz": 5.26, "highest_NQR_line_MHz": 1.58}}}, "structure": {"cell": {"a": 8.652, "b": 5.536, "c": 9.628}, "sites": [["Rb", "4c", 0.0269, 0.25, 0.1825], ["Mg", "4c", 0.33, 0.25, 0.8971], ["P", "4c", 0.2232, 0.25, 0.56], ["O", "4c", 0.0487, 0.25, 0.5812], ["O", "4c", 0.3091, 0.25, 0.6992], ["O", "8d", 0.2262, 0.5247, -0.023]], "relaxed_in": "r²SCAN", "starting_structure": "a calculated one from the Materials Project"}, "ground_state": {"method": "r²SCAN", "program": "dft", "energy_above_hull_meV_per_atom": 13, "magnetic_order": "none"}, "notes_on_the_results": {"notes": ["Where the asymmetry is near 1, Vzz's sign and axis say little.", "The remaining notes are on the crystal's structure and ground state.", "The crystal's relaxation moved far from the starting structure.", "The crystal lies 13 meV per atom above another structure of this formula, one from the Materials Project in space group Pna2_1."]}, "run_times": {"this_property": ["r²SCAN single point with electric field gradients (28 atoms, 90 k-points): 8 s on 16 vCPUs (AMD EPYC)."]}}